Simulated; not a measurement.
{"material": "P2₁/c MoO₂(10-1) on Pm-3m TmTl(110)", "family": "joints between two conductors", "design": {"substrate": "TmTl", "film": "MoO2", "fit": 1}, "method": "One abrupt interface between two stoichiometric slabs in vacuum, at 0 K, with the film strained to the substrate. Indices are on the axes of each space group's standard setting. Each crystal was relaxed beforehand in r²SCAN+rVV10 in VASP. The learned potential PET-MAD ranked its faces and endings, and with D3 chose the arrangement, and but for magnetic metals and some other magnets set the film's thinning and inner displacements and each slab's far face, which DFT holds as they are. r²SCAN+rVV10 in our DFT code (PAW, 480 eV, dipole correction) relaxed up to 6 Å on each side of the interface, and the same atoms of each slab alone, for up to three pairs of endings. The values are those of the pair with the highest work of separation less the cost of its two cuts, which is the potential's less what the bare slabs gain in DFT.", "check_against_measurements": {"summary": "The works were compared with published values for 30 pairs. The 6 pairs of solid elements, whose values rest on estimated surface energies, were 0.27 J/m² off (root mean square), but the 24 of a metal on a carbide, nitride or boride, mostly measured as liquid drops and then raised by 28% (the median by which the solid metals' calculated surface energies exceed their liquids' measured surface tensions), were 1.3 J/m² too high on average, and their differences hardly beat predicting none (1.15 against 1.26 J/m²). The work functions of 41 faces, nearly all of elements, were 0.31 eV off, and 0.11 eV too low on average. Works between other compounds, and the distance, are unchecked. About a fifth of the library was added after this comparison: most of its magnets, ordered alloys and semimetals, every crystal of over 24 atoms, and those with Pr, Nd or a noble gas.", "properties": {"work of separation": {"bar": "missed, with an error in a change of 1.18 J/m², against a bar of 0.45 and 1.44 for predicting no change", "least_change_taken_as_resolved": "1.45 J/m²"}, "contact potential": {"bar": "missed, with an error in a change of 0.41 eV, against a bar of 0.30 and 0.82 for predicting no change", "least_change_taken_as_resolved": "0.45 eV"}}}, "known_limit": "Where our DFT code holds a lanthanide's 4f shell in the core, it uses pslibrary's PAW files with an added f projector. That projector was set by agreement with VASP, so a repeat in VASP isn't wholly independent.", "warnings": ["MoO₂ is taken to have no magnetic order, and so has no spin here, whether or not r²SCAN would give it a moment.", "The 4f electrons of Tm are held in the core, as for a trivalent atom, by pslibrary's PAW files with an added f projector that was set by agreement with VASP.", "Nothing tests how far the two crystals would react in time, or whether this interface could be grown. Other faces, endings or oxygen contents can give very different values."], "caution": "Some of these results are doubtful; see the notes after them.", "substrate": {"formula": "TmTl", "space_group": "Pm-3m", "lattice_lengths_A": [3.707, 3.707, 3.707], "face": "(110)", "cells_in_the_ending": 1, "outer_planes_before_relaxing": "TmTl, TmTl at 2.6 Å", "on_the_relaxed_bare_face": "each element's outermost atom lies at a depth of 0.0 Å for Tl and 0.2 Å for Tm", "bare_work_function_eV": 3.86}, "film": {"formula": "MoO2", "space_group": "P2_1/c", "lattice_lengths_A": [5.534, 4.865, 5.636], "face": "(10-1)", "cells_in_the_ending": 1, "outer_planes_before_relaxing": "O₂, Mo₂ at 1.1 Å, O₂ at 2.2 Å, O₂ at 2.5 Å (the cut goes through a plane of O₃, and leaves it partly filled, with O₂)", "on_the_relaxed_bare_face": "each element's outermost atom lies at a depth of 0.0 Å for O and 1.2 Å for Mo", "note": "The lattice lengths are the unstrained crystal's, and the bare levels the strained film's.", "bare_work_function_eV": 4.81}, "fit": "5 cells of MoO₂(10-1) on 7 of TmTl(110), with [1-21] along [2-21], in 136.1 Å² and 220 atoms; the film is strained by +1.3% and −0.8% in the plane and −0.4% along its normal", "values": {"work_of_separation_J_per_m2": 2.45, "shortest_distance_across_A": 2.05, "contact_potential_eV": 0.95}, "standard_errors": {}, "definitions": {"work_of_separation_J_per_m2": "The energy to part the interface into two relaxed slabs, with the film still strained.", "shortest_distance_across_A": "The shortest distance between an atom of the substrate and one of the film.", "contact_potential_eV": "The film's work function less the substrate's, on the bare faces that join."}, "search": ["the learned potential PET-MAD, with D3's dispersion, relaxed 32 placings, and has a work of separation of 1.91 J/m² for this one", "TmTl ends, before relaxing and in one cell of its face, in TmTl, TmTl at 2.6 Å", "MoO₂ ends, before relaxing and in one cell of its face, in O₂, Mo₂ at 1.1 Å, O₂ at 2.2 Å, O₂ at 2.5 Å (the cut goes through a plane of O₃, and leaves it partly filled, with O₂)", "the potential has no spin, and was given Y in place of Tm"], "other_endings": [], "bonding": "shortest distance across 2.05 Å (O–Tm, the film's atom first); contacts within 1.17 times their covalent radii and 0.7 Å of both atoms' shortest: O–Tm 11.8 per nm² at 2.05–2.59 Å, Mo–Tm 0.7 per nm² at 2.81 Å, Mo–Tl 2.9 per nm² at 2.98–3.38 Å", "structure": {"cell_A": [[3.707, 10.486, 0.0], [-11.122, 5.243, 0.0], [0.0, 0.0, 38.4]], "symbols": "Tm Tl Tm Tl Tm Tl Tm Tl Tm Tl Tm Tl Tm Tl Tm Tl Tm Tl Tm Tl Tm Tl Tm Tl Tm Tl Tm Tl Tm Tl Tm Tl Tm Tl Tm Tl Tm Tl Tm Tl Tm Tl Tm Tl Tm Tl Tm Tl Tm Tl Tm Tl Tm Tl Tm Tl Tm Tl Tm Tl Tm Tl Tm Tl Tm Tl Tm Tl Tm Tl O O Mo Mo O O O O Mo Mo O O O O Mo Mo O O O O Mo Mo O O O O Mo Mo O O O O Mo Mo O O O O Mo Mo O O O O Mo Mo O O O O Mo Mo O O O O Mo Mo O O O O Mo Mo O O O O Mo Mo O O O O Mo Mo O O O O Mo Mo O O O O Mo Mo O O O O Mo Mo O O O O Mo Mo O O O O Mo Mo O O O O Mo Mo O O O O Mo Mo O O O O Mo Mo O O O O Mo Mo O O O O Mo Mo O O O O Mo Mo O O O O Mo Mo O O", "substrate_atoms": 70, "positions_from_the_learned_potential_A": [[-7.42, 5.25, 6.72], [-5.57, 7.87, 6.62], [-7.42, 7.87, 9.45], [-5.56, 5.25, 9.43], [-7.41, 5.24, 12.13], [-5.56, 7.86, 12.13], [-7.36, 7.93, 14.73], [-5.67, 5.16, 14.92], [-7.27, 4.37, 18.63], [-6.18, 7.11, 17.54], [-7.42, 10.5, 6.72], [-5.57, 13.12, 6.62], [-7.42, 13.11, 9.45], [-5.56, 10.49, 9.43], [-7.41, 10.49, 12.13], [-5.56, 13.11, 12.13], [-7.37, 13.1, 14.73], [-5.57, 10.47, 15.14], [-7.91, 10.71, 17.85], [-5.68, 12.76, 17.56], [-3.72, 5.25, 6.72], [-1.86, 7.87, 6.62], [-3.71, 7.87, 9.45], [-1.86, 5.25, 9.43], [-3.71, 5.24, 12.13], [-1.85, 7.86, 12.13], [-3.84, 7.83, 14.84], [-1.83, 5.27, 14.94], [-3.77, 5.16, 17.67], [-1.83, 7.58, 17.28], [-3.72, 10.5, 6.72], [-5.57, 2.63, 6.62], [-3.71, 13.11, 9.45], [-1.86, 10.49, 9.43], [-3.71, 10.49, 12.13], [-1.85, 13.11, 12.13], [-3.77, 13.05, 14.87], [-1.89, 10.42, 15.03], [-4.18, 9.62, 18.2], [-1.7, 12.95, 17.13], [-0.01, 0.01, 6.72], [-9.28, 7.87, 6.62], [-0.0, 2.63, 9.45], [-9.27, 5.25, 9.43], [0.0, 0.0, 12.13], [-9.27, 7.86, 12.13], [-0.08, 2.57, 14.88], [-9.16, 5.28, 15.0], [-10.76, 5.32, 17.95], [-9.18, 7.93, 17.3], [-0.01, 5.25, 6.72], [1.85, 7.87, 6.62], [-0.0, 7.87, 9.45], [1.85, 5.25, 9.43], [-0.0, 5.24, 12.13], [1.85, 7.86, 12.13], [0.02, 7.87, 14.74], [1.75, 5.21, 14.96], [-0.24, 4.87, 18.14], [1.9, 8.32, 17.18], [-0.01, 10.5, 6.72], [-1.86, 2.63, 6.62], [-3.71, 2.63, 9.45], [1.85, 10.49, 9.43], [-0.0, 10.49, 12.13], [-1.85, 2.62, 12.13], [-3.67, 2.61, 14.63], [1.83, 10.47, 14.9], [-0.4, 10.22, 18.27], [-2.18, 2.07, 17.43], [-2.18, 2.94, 31.78], [-0.82, 0.56, 31.45], [-3.07, 3.98, 30.46], [-1.41, 1.99, 30.31], [0.45, 1.62, 29.57], [-1.41, 3.77, 29.38], [-4.18, 3.17, 29.18], [1.25, 11.58, 29.04], [-9.55, 7.64, 28.06], [-0.46, 12.1, 27.93], [-0.15, 2.92, 27.06], [-2.15, 5.01, 26.9], [2.54, 10.76, 26.76], [-3.0, 2.48, 26.59], [-1.19, 1.94, 25.69], [-10.75, 5.27, 25.52], [-1.52, 3.69, 24.64], [0.37, 1.71, 24.47], [-2.35, 1.15, 24.31], [-4.37, 3.28, 24.12], [-0.38, 4.52, 23.27], [1.32, 10.06, 23.14], [-2.08, 5.04, 22.23], [-0.39, 2.93, 22.03], [-3.16, 2.42, 21.82], [2.4, 10.83, 21.62], [-3.08, 4.17, 20.89], [-1.57, 2.23, 20.68], [-0.06, 1.27, 19.67], [-1.46, 4.04, 19.64], [-5.89, 7.13, 31.78], [-4.53, 4.75, 31.45], [-6.78, 8.17, 30.46], [-5.11, 6.18, 30.31], [-3.26, 5.81, 29.57], [-5.12, 7.96, 29.38], [-7.88, 7.37, 29.18], [-6.17, 5.29, 29.04], [-2.14, 6.59, 28.06], [-7.88, 5.81, 27.93], [-3.86, 7.12, 27.06], [-5.86, 9.21, 26.9], [-4.87, 4.47, 26.76], [-6.71, 6.67, 26.59], [-4.9, 6.14, 25.69], [-3.33, 4.22, 25.52], [-5.22, 7.89, 24.66], [-3.33, 5.91, 24.49], [-6.05, 5.37, 24.27], [-8.06, 7.46, 24.13], [-4.08, 8.71, 23.28], [-6.09, 3.8, 23.09], [-5.82, 9.23, 22.27], [-4.07, 7.12, 22.06], [-6.84, 6.63, 21.74], [-4.99, 4.57, 21.52], [-6.74, 8.41, 20.87], [-5.21, 6.51, 20.59], [-3.54, 5.69, 19.69], [-5.03, 8.43, 19.73], [1.52, 6.09, 31.78], [-8.24, 8.94, 31.45], [0.63, 7.12, 30.46], [-8.82, 10.38, 30.31], [-6.97, 10.01, 29.57], [2.3, 6.91, 29.38], [-0.47, 6.32, 29.18], [1.25, 4.24, 29.04], [-5.84, 10.79, 28.06], [-0.46, 4.76, 27.93], [-7.56, 11.31, 27.06], [1.56, 8.16, 26.9], [-8.58, 8.66, 26.76], [0.71, 5.63, 26.59], [-8.61, 10.33, 25.69], [-7.04, 8.42, 25.52], [2.19, 6.84, 24.65], [-7.04, 10.11, 24.49], [1.34, 4.3, 24.29], [-0.65, 6.37, 24.15], [-7.79, 12.92, 23.31], [-9.81, 7.96, 23.13], [1.61, 8.15, 22.22], [-7.78, 11.36, 22.09], [0.52, 5.49, 21.79], [-8.64, 8.76, 21.66], [0.63, 7.27, 20.89], [-8.89, 10.58, 20.81], [-7.26, 9.94, 19.71], [1.28, 6.12, 19.18], [-2.18, 10.28, 31.78], [-0.82, 7.9, 31.45], [-3.07, 11.32, 30.46], [-1.41, 9.33, 30.31], [0.45, 8.96, 29.57], [-1.41, 11.11, 29.38], [-4.18, 10.51, 29.18], [-2.46, 8.44, 29.04], [1.57, 9.74, 28.06], [-4.17, 8.96, 27.93], [-0.15, 10.26, 27.06], [-2.15, 12.35, 26.9], [-1.16, 7.61, 26.76], [-3.0, 9.82, 26.59], [-1.19, 9.28, 25.69], [0.38, 7.37, 25.52], [-1.51, 11.04, 24.65], [0.37, 9.05, 24.48], [-2.36, 8.49, 24.3], [-4.37, 10.58, 24.15], [-0.35, 11.9, 23.3], [-2.38, 6.9, 23.14], [-2.06, 12.39, 22.25], [-0.39, 10.32, 22.11], [-3.22, 9.74, 21.85], [-1.21, 7.7, 21.71], [-3.09, 11.54, 20.97], [-1.52, 9.53, 20.85], [0.17, 8.87, 19.8], [-2.5, 10.54, 19.29], [-5.89, 14.47, 31.78], [-4.53, 12.09, 31.45], [-10.49, 5.02, 30.46], [-5.11, 13.52, 30.31], [-3.26, 13.15, 29.57], [-8.82, 4.82, 29.38], [3.24, 9.46, 29.18], [-6.17, 12.63, 29.04], [-5.84, 3.45, 28.06], [-7.88, 13.15, 27.93], [-7.56, 3.97, 27.06], [-9.56, 6.06, 26.9], [-4.87, 11.81, 26.76], [-6.71, 14.01, 26.59], [-4.9, 13.48, 25.69], [-3.33, 11.56, 25.52], [-8.92, 4.76, 24.63], [-3.33, 13.26, 24.47], [-6.06, 12.7, 24.31], [3.04, 9.54, 24.15], [-7.76, 5.62, 23.24], [-6.08, 11.11, 23.15], [-9.46, 6.14, 22.19], [-7.84, 4.02, 22.06], [-6.95, 13.93, 21.82], [-4.99, 11.9, 21.61], [-10.54, 5.18, 20.98], [-5.28, 13.73, 20.72], [-3.41, 13.17, 19.9], [-9.05, 5.08, 19.59]], "relaxed_positions_A": [[-7.42, 5.25, 6.72], [-5.57, 7.87, 6.62], [-7.42, 7.87, 9.45], [-5.56, 5.25, 9.43], [-7.41, 5.24, 12.13], [-5.56, 7.86, 12.13], [-7.4, 7.85, 14.77], [-5.68, 5.12, 14.76], [-6.67, 4.5, 19.76], [-6.49, 7.0, 17.54], [-7.42, 10.5, 6.72], [-5.57, 13.12, 6.62], [-7.42, 13.11, 9.45], [-5.56, 10.49, 9.43], [-7.41, 10.49, 12.13], [-5.56, 13.11, 12.13], [-7.32, 13.1, 14.7], [-5.63, 10.4, 14.95], [-7.96, 10.95, 17.69], [-5.48, 12.75, 17.41], [-3.72, 5.25, 6.72], [-1.86, 7.87, 6.62], [-3.71, 7.87, 9.45], [-1.86, 5.25, 9.43], [-3.71, 5.24, 12.13], [-1.85, 7.86, 12.13], [-3.87, 7.83, 14.7], [-1.87, 5.29, 14.79], [-3.91, 5.45, 17.45], [-1.86, 7.65, 17.0], [-3.72, 10.5, 6.72], [-5.57, 2.63, 6.62], [-3.71, 13.11, 9.45], [-1.86, 10.49, 9.43], [-3.71, 10.49, 12.13], [-1.85, 13.11, 12.13], [-3.75, 13.02, 14.84], [-1.89, 10.37, 14.8], [-4.14, 9.62, 17.86], [-1.83, 13.32, 17.2], [-0.01, 0.01, 6.72], [-9.28, 7.87, 6.62], [-0.0, 2.63, 9.45], [-9.27, 5.25, 9.43], [0.0, 0.0, 12.13], [-9.27, 7.86, 12.13], [-0.1, 2.62, 14.86], [-9.24, 5.27, 14.66], [-10.0, 5.3, 17.77], [-9.29, 8.21, 17.22], [-0.01, 5.25, 6.72], [1.85, 7.87, 6.62], [-0.0, 7.87, 9.45], [1.85, 5.25, 9.43], [0.0, 5.24, 12.13], [1.85, 7.86, 12.13], [0.18, 7.85, 14.79], [1.84, 5.2, 14.79], [-0.3, 5.01, 17.88], [2.26, 8.73, 17.2], [-0.01, 10.5, 6.72], [-1.86, 2.63, 6.62], [-3.71, 2.63, 9.45], [1.85, 10.49, 9.43], [0.0, 10.49, 12.13], [-1.85, 2.62, 12.13], [-3.72, 2.6, 14.71], [1.84, 10.53, 14.74], [-0.4, 10.2, 17.88], [-2.15, 2.11, 17.4], [-2.14, 2.87, 31.49], [-0.78, 0.49, 31.17], [-3.03, 3.91, 30.18], [-1.36, 1.92, 30.03], [0.49, 1.55, 29.29], [-1.37, 3.7, 29.1], [-4.13, 3.1, 28.9], [1.29, 11.51, 28.76], [-9.51, 7.58, 27.78], [-0.42, 12.04, 27.65], [-0.1, 2.86, 26.78], [-2.11, 4.95, 26.62], [2.59, 10.69, 26.47], [-2.95, 2.41, 26.31], [-1.15, 1.87, 25.41], [-10.7, 5.2, 25.24], [-1.48, 3.61, 24.35], [0.41, 1.65, 24.19], [-2.34, 1.1, 24.02], [-4.33, 3.21, 23.83], [-0.31, 4.46, 22.97], [1.34, 10.02, 22.82], [-2.05, 4.99, 21.95], [-0.28, 2.87, 21.72], [-3.1, 2.37, 21.5], [2.44, 10.84, 21.38], [-2.97, 4.14, 20.55], [-1.53, 2.19, 20.37], [0.04, 1.06, 19.32], [-1.3, 4.05, 19.39], [-5.85, 7.07, 31.49], [-4.49, 4.68, 31.17], [-6.74, 8.1, 30.18], [-5.07, 6.12, 30.03], [-3.22, 5.75, 29.29], [-5.07, 7.89, 29.1], [-7.84, 7.3, 28.9], [-6.12, 5.22, 28.76], [-2.09, 6.53, 27.78], [-7.83, 5.75, 27.65], [-3.81, 7.05, 26.78], [-5.81, 9.14, 26.62], [-4.83, 4.4, 26.47], [-6.66, 6.61, 26.31], [-4.86, 6.07, 25.41], [-3.29, 4.16, 25.24], [-5.19, 7.82, 24.38], [-3.3, 5.85, 24.21], [-6.01, 5.31, 23.98], [-8.0, 7.36, 23.83], [-4.02, 8.68, 23.05], [-6.06, 3.72, 22.82], [-5.76, 9.2, 22.03], [-3.96, 7.1, 21.83], [-6.75, 6.58, 21.29], [-4.97, 4.53, 21.14], [-6.69, 8.47, 20.57], [-5.04, 6.73, 20.28], [-3.37, 5.76, 19.4], [-4.9, 8.62, 19.48], [1.57, 6.02, 31.49], [-8.2, 8.88, 31.17], [0.68, 7.05, 30.18], [-8.78, 10.31, 30.03], [-6.93, 9.94, 29.29], [2.34, 6.85, 29.1], [-0.42, 6.25, 28.9], [1.29, 4.17, 28.76], [-5.8, 10.72, 27.78], [-0.42, 4.7, 27.65], [-7.52, 11.24, 26.78], [1.6, 8.09, 26.62], [-8.53, 8.59, 26.47], [0.75, 5.56, 26.31], [-8.56, 10.26, 25.41], [-7.0, 8.35, 25.24], [2.23, 6.76, 24.37], [-7.01, 10.05, 24.21], [1.38, 4.23, 24.03], [-0.62, 6.29, 23.9], [-7.8, 12.87, 23.01], [-9.74, 7.92, 22.82], [1.61, 8.15, 21.95], [-7.77, 11.29, 21.8], [0.58, 5.53, 21.61], [-8.6, 8.77, 21.41], [0.64, 7.24, 20.55], [-8.95, 10.57, 20.48], [-7.25, 9.99, 19.42], [1.3, 6.23, 18.81], [-2.14, 10.21, 31.49], [-0.78, 7.83, 31.17], [-3.03, 11.25, 30.18], [-1.36, 9.26, 30.03], [0.49, 8.89, 29.29], [-1.37, 11.04, 29.1], [-4.13, 10.44, 28.9], [-2.42, 8.37, 28.76], [1.62, 9.67, 27.78], [-4.12, 8.89, 27.65], [-0.1, 10.2, 26.78], [-2.11, 12.29, 26.62], [-1.12, 7.54, 26.47], [-2.95, 9.75, 26.31], [-1.15, 9.21, 25.41], [0.42, 7.3, 25.24], [-1.47, 10.97, 24.35], [0.4, 8.99, 24.19], [-2.33, 8.41, 24.08], [-4.36, 10.53, 23.89], [-0.33, 11.85, 22.98], [-2.32, 6.85, 22.88], [-2.06, 12.34, 21.93], [-0.35, 10.27, 21.78], [-3.1, 9.71, 21.72], [-1.15, 7.72, 21.52], [-3.09, 11.38, 20.63], [-1.54, 9.47, 20.54], [0.08, 8.85, 19.45], [-2.36, 10.48, 18.87], [-5.85, 14.41, 31.49], [-4.49, 12.02, 31.17], [-10.45, 4.96, 30.18], [-5.07, 13.46, 30.03], [-3.22, 13.09, 29.29], [-8.78, 4.75, 29.1], [3.28, 9.4, 28.9], [-6.12, 12.56, 28.76], [-5.8, 3.38, 27.78], [-7.83, 13.09, 27.65], [-7.52, 3.9, 26.78], [-9.52, 5.99, 26.62], [-4.83, 11.74, 26.47], [-6.66, 13.95, 26.31], [-4.86, 13.41, 25.41], [-3.29, 11.5, 25.24], [-8.85, 4.69, 24.31], [-3.3, 13.2, 24.19], [-6.07, 12.65, 24.04], [3.07, 9.48, 23.85], [-7.7, 5.53, 22.93], [-6.08, 11.08, 22.86], [-9.42, 6.07, 21.92], [-7.74, 3.95, 21.65], [-6.94, 13.83, 21.49], [-4.97, 11.83, 21.39], [-10.48, 5.13, 20.7], [-5.43, 13.57, 20.27], [-3.55, 12.96, 19.58], [-8.74, 5.0, 19.44]], "largest_force_eV_per_A": 0.053}, "notes_on_the_results": {"warnings": ["The joined cell has rearranged, moving an atom of Tm in TmTl by 2.6 Å and an atom of O in MoO₂ by 1.2 Å, and another search could end elsewhere.", "The crystals have begun to react or mix, and the values include that. These atoms have lost at least half of their shortest bonds to their own crystal, and are bonded to the other: 1 Tm of TmTl (from Tl to O).", "Alone, the slab of MoO₂ has rearranged, moving an atom of O by 1.2 Å. Its bare levels are that slab's, and the work is measured against it."]}, "run_times": ["structure search with the learned potential PET-MAD and D3 (220 atoms): 530 s on 16 vCPUs (Intel Xeon).", "r²SCAN+rVV10 relaxation of a slab in our DFT code, 4 runs (70 to 220 atoms): 95 to 4,096 s each on 16 vCPUs (AMD EPYC, Intel Xeon).", "r²SCAN+rVV10 single point of a slab in our DFT code (220 atoms): 757 s on 60 vCPUs (Intel Xeon).", "r²SCAN+rVV10 single point of a slab in our DFT code, 2 runs (70 to 150 atoms): 95 to 96 s each on 16 vCPUs (AMD EPYC)."]}